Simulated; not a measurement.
{"material": "PdBi₂ on 6H-SiC(0001)", "family": "contacts to silicon carbide", "design": {"semiconductor": "6H-SiC", "face": "(0001)", "contact": "PdBi2"}, "name": "PdBi₂ on 6H-SiC(0001)", "semiconductor": "6H-SiC", "semiconductor_face": "(0001)", "contact": "PdBi2", "contact_structure": "relaxed from COD 9012855", "contact_space_group": "C2/m", "spin": "none, so any magnetic order is left out", "terminating_element": null, "segregated_element": null, "method": "Periodic cells of alternating semiconductor and contact, each with two interfaces and its own orientation of the contact, which takes the strain. The learned potential PET-MAD chose each cell's endings and arrangement. Our DFT code then relaxed all but the semiconductor's middle in r²SCAN (PAW, 480 eV). A barrier joins r²SCAN's Fermi level to the bulk's HSE06 band edges through the electrostatic potential in that middle, with spin–orbit coupling in the valence edge. It is the named face's, and the interface energy is the mean of that face's and the opposite one's. The interface energy is against the bulk semiconductor and the strained contact, whose strain energy is the learned potential's, at the chemical potentials given, which are in the middle of any range that is left free, and against the pure element for any added atoms. That with no reservoir has each cell at the potentials that favour it least, of those that the two crystals allow. A relaxation has settled once its forces are under 0.12 eV/Å and the next step promises under 0.03 eV, or once they are under 0.35 eV/Å and two steps have gained under 0.03 eV.", "check_against_measurements": {"summary": "This method failed its comparison with measurements on such contacts. Against 8 published barriers of cleanly laid or reacted contacts on bare 6H-SiC, it was 0.39 eV off (root mean square), and 0.18 eV too high on average. Seven more, on oxygen-covered 3C-SiC, were 0.71 eV too low. Over all 15, the difference between two contacts was 0.51 eV off, which is worse than the 0.41 eV of predicting none, and had the right sign in only 12 of 23 pairs that differ by 0.2 eV or more. Most compounds, and interface energies, are unchecked. The calculated gaps are 0.11 to 0.14 eV under the measured ones in Hara's thesis (Kyoto University). So these values are this method's, and aren't known to be a real contact's.", "properties": {}}, "notes": ["on this polar face the barrier is rough, as the potential's slope in the semiconductor's middle is followed in a straight line to the face", "every interface is clean and at 0 K; the search lets the outer 3 to 4 Å of each crystal mix, which for a reactive metal can take up most or all of the contact, as that may be only 11 Å thick", "the search is short and can miss the lowest arrangement, and the barriers have no image lowering or band bending", "the k-mesh is shifted to leave out the zone's centre, so states at a band's very edge aren't sampled; a negative barrier means that the Fermi level lies in the band, and its size is rough", "VASP supplied the band edges' small steps from the k-mesh to the true extrema, and the spin–orbit shift", "the search could add or remove outer atoms, so the element that meets the contact needn't be the one that usually ends this face"], "electron_barrier_eV": 1.26, "hole_barrier_eV": 1.65, "hse06_band_gap_eV": 2.91, "interface_energy_J_per_m2": 1.41, "interface_energy_with_no_reservoir_J_per_m2": 1.9, "values_are": "means over the cells", "cells_without_a_result": 0, "barrier_standard_error_eV": 0.14, "barrier_standard_error_is": "from the 0.27 eV by which such a contact's cells usually scatter", "chemical_potentials_against_the_elements_eV": {"Si": -0.36, "C": -0.36, "Pd": -0.3, "Bi": -0.15}, "cells": [{"contact_face": "(100)", "contact_strains_percent": [-4.7, -6.8], "area_angstrom2": 65.6, "formula": "C64Bi24Pd16Si72", "electron_barrier_eV": 1.32, "hole_barrier_eV": 1.59, "interface_energy_J_per_m2": 1.15, "rough_electron_barrier_at_the_opposite_face_eV": 1.11, "k_mesh": [6, 2, 1], "largest_force_eV_per_angstrom": 0.072, "relaxation_settled": true, "thickest_mixed_layer_angstrom": 0.0, "contact_atoms": 40, "contact_atoms_over_3.6_angstrom_from_the_semiconductors": 24, "structure_from_the_learned_potential": {"lattice_angstrom": [[0.0, 5.329, 0.0], [-12.307, 0.0, 0.0], [1.483, -1.048, 38.011]], "species": ["Bi", "Bi", "Bi", "Bi", "Bi", "Bi", "Pd", "Pd", "Pd", "Pd", "Pd", "Pd", "Si", "Si", "Si", "Si", "Si", "Si", "Si", "Si", "C", "C", "C", "C", "C", "C", "C", "C", "Si", "Si", "Si", "Si", "Si", "Si", "Si", "Si", "C", "C", "C", "C", "C", "C", "C", "C", "Si", "Si", "Si", "Si", "Si", "Si", "Si", "Si", "C", "C", "C", "C", "C", "C", "C", "C", "Si", "Si", "Si", "Si", "Si", "Si", "Si", "Si", "C", "C", "C", "C", "C", "C", "C", "C", "Si", "Si", "Si", "Si", "Si", "Si", "Si", "Si", "C", "C", "C", "C", "C", "C", "C", "C", "Si", "Si", "Si", "Si", "Si", "Si", "Si", "Si", "C", "C", "C", "C", "C", "C", "C", "C", "Si", "Si", "Si", "Si", "Si", "Si", "Si", "Si", "C", "C", "C", "C", "C", "C", "C", "C", "Si", "Si", "Si", "Si", "Si", "Si", "Si", "Si", "C", "C", "C", "C", "C", "C", "C", "C", "Si", "Si", "Si", "Si", "Si", "Si", "Si", "Si", "Pd", "Pd", "Pd", "Pd", "Bi", "Bi", "Bi", "Bi", "Bi", "Bi", "Bi", "Bi", "Bi", "Bi", "Bi", "Bi", "Pd", "Pd", "Pd", "Pd", "Pd", "Pd", "Bi", "Bi", "Bi", "Bi", "Bi", "Bi"], "cartesian_positions_angstrom": [[-12.246, 3.273, -13.623], [-6.104, 0.241, -13.588], [-4.071, 3.143, -13.287], [-10.24, 0.393, -13.261], [-8.222, 3.203, -13.035], [-2.059, 0.308, -12.99], [-1.694, 2.875, -11.245], [-7.863, 0.679, -11.226], [-10.882, 2.362, -11.188], [-4.695, 1.176, -11.19], [-5.981, 3.838, -11.164], [-12.126, 5.024, -11.153], [-6.433, 1.972, -9.804], [-0.303, 1.561, -9.796], [-4.236, 4.606, -9.778], [-10.391, 4.261, -9.77], [-9.076, 2.014, -9.704], [-2.896, 1.528, -9.705], [-1.764, 4.648, -9.675], [-7.919, 4.215, -9.679], [-6.183, 1.807, -7.919], [-0.03, 1.749, -7.913], [-4.586, 4.483, -7.898], [-10.742, 4.408, -7.891], [-9.237, 1.757, -7.845], [-3.082, 1.784, -7.849], [-7.688, 4.449, -7.829], [-1.538, 4.426, -7.822], [-4.624, 2.69, -7.284], [-6.146, 0.021, -7.28], [-10.786, 2.637, -7.26], [-12.292, 5.302, -7.259], [-1.544, 2.656, -7.223], [-9.228, 5.319, -7.216], [-7.703, 2.67, -7.203], [-3.068, 0.01, -7.186], [-9.233, -0.003, -5.334], [-10.78, 2.655, -5.36], [-6.149, 5.34, -5.37], [-7.695, 2.663, -5.327], [-3.076, 5.332, -5.317], [-4.623, 2.672, -5.375], [0.009, -0.007, -5.359], [-1.536, 2.659, -5.338], [-10.769, 4.433, -4.716], [-0.001, 1.767, -4.715], [-7.687, 4.446, -4.716], [-9.237, 1.774, -4.712], [-4.62, 4.443, -4.718], [-6.151, 1.78, -4.719], [-1.532, 4.439, -4.712], [-3.082, 1.783, -4.714], [-10.768, 4.441, -2.831], [0.0, 1.776, -2.831], [-7.692, 4.441, -2.831], [-9.23, 1.776, -2.831], [-4.615, 4.441, -2.831], [-6.153, 1.776, -2.831], [-1.538, 4.441, -2.831], [-3.077, 1.776, -2.831], [0.0, 3.553, -2.204], [-1.538, 0.888, -2.204], [-9.23, 3.553, -2.204], [-10.768, 0.888, -2.204], [-6.153, 3.553, -2.204], [-7.692, 0.888, -2.204], [-3.077, 3.553, -2.204], [-4.615, 0.888, -2.204], [0.0, 3.553, -0.317], [-1.538, 0.888, -0.317], [-9.23, 3.553, -0.317], [-10.768, 0.888, -0.317], [-6.153, 3.553, -0.317], [-7.692, 0.888, -0.317], [-3.077, 3.553, -0.317], [-4.615, 0.888, -0.317], [-9.23, 0.0, 0.314], [-10.768, 2.664, 0.314], [-6.153, 5.329, 0.314], [-7.692, 2.664, 0.314], [-3.077, 5.329, 0.314], [-4.615, 2.664, 0.314], [0.0, 0.0, 0.314], [-1.538, 2.664, 0.314], [-9.23, 0.0, 2.206], [-10.768, 2.664, 2.206], [-6.153, 5.329, 2.206], [-7.692, 2.664, 2.206], [-3.077, 5.329, 2.206], [-4.615, 2.664, 2.206], [0.0, 0.0, 2.206], [-1.538, 2.664, 2.206], [0.0, 3.553, 2.831], [-1.538, 0.888, 2.831], [-9.23, 3.553, 2.831], [-10.768, 0.888, 2.831], [-6.153, 3.553, 2.831], [-7.692, 0.888, 2.831], [-3.077, 3.553, 2.831], [-4.615, 0.888, 2.831], [-0.001, 3.551, 4.722], [-1.539, 0.888, 4.723], [-9.23, 3.553, 4.72], [-10.768, 0.888, 4.721], [-6.152, 3.555, 4.719], [-7.69, 0.89, 4.718], [-3.076, 3.552, 4.723], [-4.614, 0.888, 4.72], [-10.769, 4.441, 5.347], [0.0, 1.775, 5.352], [-7.692, 4.443, 5.342], [-9.229, 1.776, 5.347], [-4.614, 4.441, 5.35], [-6.151, 1.779, 5.342], [-1.539, 4.441, 5.35], [-3.077, 1.775, 5.35], [-6.151, 1.78, 7.228], [-7.694, 4.446, 7.228], [-4.615, 4.443, 7.242], [-10.77, 4.443, 7.235], [-1.54, 4.443, 7.242], [-9.228, 1.778, 7.239], [-3.075, 1.775, 7.244], [-12.307, 1.776, 7.247], [-7.684, 2.672, 7.853], [-6.16, 0.006, 7.859], [-4.616, 2.664, 7.863], [-10.766, 2.673, 7.864], [-9.233, 5.325, 7.868], [-1.54, 2.671, 7.872], [-12.306, 5.322, 7.879], [-3.075, 5.327, 7.879], [-6.166, 5.336, 9.751], [-7.68, 2.676, 9.747], [-10.761, 2.679, 9.764], [-4.616, 2.667, 9.766], [-9.237, 5.321, 9.764], [-1.54, 2.674, 9.772], [-0.002, 5.317, 9.777], [-3.08, 5.325, 9.785], [-9.22, 1.777, 10.336], [-12.3, 1.775, 10.348], [-4.633, 4.448, 10.385], [-3.073, 1.778, 10.395], [-6.154, 1.779, 10.398], [-7.695, 4.446, 10.44], [-1.541, 4.442, 10.474], [-10.768, 4.445, 10.486], [-6.117, 1.781, 12.732], [-7.79, 4.426, 12.8], [-1.449, 4.453, 12.819], [-10.763, 4.455, 12.878], [-8.898, 1.753, 13.005], [-12.186, 1.766, 13.028], [-5.016, 4.451, 13.065], [-3.049, 1.795, 13.099], [-9.17, 4.366, 15.346], [-0.147, 4.384, 15.365], [-0.557, 1.638, 17.241], [-4.705, 1.672, 17.284], [-8.827, 1.628, 17.25], [-2.746, 4.42, 18.007], [-6.657, 4.411, 18.046], [-10.834, 4.306, 18.32], [-2.638, 1.911, 19.242], [-6.76, 1.893, 19.252], [-10.842, 1.741, 19.265], [-0.686, -0.029, 19.737], [-4.694, 0.078, 19.771], [-8.7, -0.041, 19.803], [-0.59, 2.779, 21.021], [-4.704, 2.845, 20.946], [-8.806, 2.754, 21.049], [-2.642, 0.242, 21.736], [-6.73, 0.275, 21.79], [-10.866, 0.112, 21.683]]}, "structure_relaxed_in_r2scan": {"lattice_angstrom": [[0.0, 5.329, 0.0], [-12.307, 0.0, 0.0], [1.452, -0.98, 37.986]], "species": ["Bi", "Bi", "Bi", "Bi", "Bi", "Bi", "Pd", "Pd", "Pd", "Pd", "Pd", "Pd", "Si", "Si", "Si", "Si", "Si", "Si", "Si", "Si", "C", "C", "C", "C", "C", "C", "C", "C", "Si", "Si", "Si", "Si", "Si", "Si", "Si", "Si", "C", "C", "C", "C", "C", "C", "C", "C", "Si", "Si", "Si", "Si", "Si", "Si", "Si", "Si", "C", "C", "C", "C", "C", "C", "C", "C", "Si", "Si", "Si", "Si", "Si", "Si", "Si", "Si", "C", "C", "C", "C", "C", "C", "C", "C", "Si", "Si", "Si", "Si", "Si", "Si", "Si", "Si", "C", "C", "C", "C", "C", "C", "C", "C", "Si", "Si", "Si", "Si", "Si", "Si", "Si", "Si", "C", "C", "C", "C", "C", "C", "C", "C", "Si", "Si", "Si", "Si", "Si", "Si", "Si", "Si", "C", "C", "C", "C", "C", "C", "C", "C", "Si", "Si", "Si", "Si", "Si", "Si", "Si", "Si", "C", "C", "C", "C", "C", "C", "C", "C", "Si", "Si", "Si", "Si", "Si", "Si", "Si", "Si", "Pd", "Pd", "Pd", "Pd", "Bi", "Bi", "Bi", "Bi", "Bi", "Bi", "Bi", "Bi", "Bi", "Bi", "Bi", "Bi", "Pd", "Pd", "Pd", "Pd", "Pd", "Pd", "Bi", "Bi", "Bi", "Bi", "Bi", "Bi"], "cartesian_positions_angstrom": [[-12.273, 3.243, -13.62], [-6.113, 0.278, -13.562], [-4.061, 3.158, -13.373], [-10.206, 0.348, -13.303], [-8.227, 3.201, -13.093], [-2.071, 0.308, -13.037], [-1.744, 2.915, -11.197], [-7.876, 0.66, -11.187], [-10.876, 2.359, -11.188], [-4.699, 1.203, -11.185], [-5.978, 3.83, -11.202], [-12.114, 5.04, -11.187], [-6.464, 1.999, -9.79], [-0.313, 1.566, -9.794], [-4.261, 4.625, -9.799], [-10.407, 4.257, -9.774], [-9.068, 2.022, -9.684], [-2.902, 1.509, -9.688], [-1.719, 4.682, -9.664], [-7.9, 4.198, -9.669], [-6.187, 1.81, -7.916], [-0.032, 1.749, -7.913], [-4.578, 4.477, -7.912], [-10.74, 4.406, -7.892], [-9.235, 1.76, -7.83], [-3.082, 1.777, -7.838], [-7.686, 4.447, -7.822], [-1.534, 4.423, -7.817], [-4.624, 2.687, -7.289], [-6.143, 0.022, -7.288], [-10.786, 2.637, -7.26], [-12.29, 5.302, -7.262], [-1.544, 2.653, -7.224], [-9.225, 5.319, -7.218], [-7.702, 2.672, -7.19], [-3.066, 0.003, -7.182], [-9.232, -0.002, -5.332], [-10.778, 2.656, -5.355], [-6.146, 5.34, -5.371], [-7.693, 2.665, -5.318], [-3.074, 5.331, -5.315], [-4.621, 2.675, -5.371], [0.011, -0.005, -5.357], [-1.537, 2.659, -5.336], [-10.768, 4.434, -4.719], [-0.0, 1.769, -4.718], [-7.686, 4.448, -4.719], [-9.237, 1.774, -4.714], [-4.62, 4.444, -4.721], [-6.149, 1.779, -4.722], [-1.53, 4.438, -4.716], [-3.082, 1.784, -4.718], [-10.768, 4.441, -2.831], [0.0, 1.776, -2.831], [-7.692, 4.441, -2.831], [-9.23, 1.776, -2.831], [-4.615, 4.441, -2.831], [-6.153, 1.776, -2.831], [-1.538, 4.441, -2.831], [-3.077, 1.776, -2.831], [0.0, 3.553, -2.204], [-1.538, 0.888, -2.204], [-9.23, 3.553, -2.204], [-10.768, 0.888, -2.204], [-6.153, 3.553, -2.204], [-7.692, 0.888, -2.204], [-3.077, 3.553, -2.204], [-4.615, 0.888, -2.204], [0.0, 3.553, -0.317], [-1.538, 0.888, -0.317], [-9.23, 3.553, -0.317], [-10.768, 0.888, -0.317], [-6.153, 3.553, -0.317], [-7.692, 0.888, -0.317], [-3.077, 3.553, -0.317], [-4.615, 0.888, -0.317], [-9.23, 0.0, 0.314], [-10.768, 2.664, 0.314], [-6.153, 5.329, 0.314], [-7.692, 2.664, 0.314], [-3.077, 5.329, 0.314], [-4.615, 2.664, 0.314], [0.0, 0.0, 0.314], [-1.538, 2.664, 0.314], [-9.23, 0.0, 2.206], [-10.768, 2.664, 2.206], [-6.153, 5.329, 2.206], [-7.692, 2.664, 2.206], [-3.077, 5.329, 2.206], [-4.615, 2.664, 2.206], [0.0, 0.0, 2.206], [-1.538, 2.664, 2.206], [0.0, 3.553, 2.831], [-1.538, 0.888, 2.831], [-9.23, 3.553, 2.831], [-10.768, 0.888, 2.831], [-6.153, 3.553, 2.831], [-7.692, 0.888, 2.831], [-3.077, 3.553, 2.831], [-4.615, 0.888, 2.831], [-0.002, 3.552, 4.719], [-1.538, 0.887, 4.72], [-9.231, 3.553, 4.716], [-10.769, 0.887, 4.717], [-6.153, 3.554, 4.717], [-7.691, 0.89, 4.716], [-3.076, 3.551, 4.72], [-4.613, 0.888, 4.718], [-10.77, 4.441, 5.346], [0.001, 1.775, 5.35], [-7.693, 4.442, 5.341], [-9.231, 1.776, 5.344], [-4.613, 4.44, 5.347], [-6.152, 1.777, 5.343], [-1.539, 4.44, 5.352], [-3.075, 1.775, 5.351], [-6.151, 1.776, 7.228], [-7.694, 4.442, 7.225], [-4.614, 4.438, 7.237], [-10.771, 4.44, 7.23], [-1.54, 4.439, 7.241], [-9.228, 1.776, 7.231], [-3.076, 1.773, 7.242], [-12.305, 1.775, 7.239], [-7.688, 2.668, 7.852], [-6.158, 0.001, 7.857], [-4.615, 2.661, 7.868], [-10.766, 2.67, 7.867], [-9.236, 5.323, 7.865], [-1.537, 2.665, 7.874], [-12.306, 5.322, 7.877], [-3.076, 5.324, 7.882], [-6.162, 5.333, 9.748], [-7.684, 2.67, 9.746], [-10.762, 2.669, 9.764], [-4.616, 2.662, 9.772], [-9.235, 5.315, 9.76], [-1.536, 2.663, 9.773], [0.001, 5.312, 9.774], [-3.082, 5.322, 9.789], [-9.222, 1.767, 10.327], [-12.299, 1.762, 10.346], [-4.634, 4.443, 10.38], [-3.072, 1.774, 10.393], [-6.16, 1.774, 10.396], [-7.692, 4.441, 10.413], [-1.538, 4.436, 10.464], [-10.767, 4.436, 10.484], [-6.121, 1.769, 12.738], [-7.807, 4.398, 12.765], [-1.441, 4.424, 12.829], [-10.74, 4.441, 12.884], [-8.922, 1.725, 12.977], [-12.17, 1.732, 13.014], [-5.026, 4.443, 13.041], [-3.015, 1.804, 13.094], [-9.155, 4.364, 15.354], [-0.15, 4.38, 15.378], [-0.573, 1.617, 17.255], [-4.682, 1.706, 17.334], [-8.828, 1.614, 17.235], [-2.752, 4.42, 17.999], [-6.64, 4.429, 18.002], [-10.842, 4.289, 18.287], [-2.623, 1.926, 19.286], [-6.783, 1.918, 19.224], [-10.839, 1.711, 19.243], [-0.701, -0.027, 19.763], [-4.705, 0.133, 19.783], [-8.681, -0.032, 19.803], [-0.54, 2.774, 21.059], [-4.724, 2.913, 20.918], [-8.82, 2.769, 21.055], [-2.658, 0.28, 21.753], [-6.724, 0.355, 21.785], [-10.844, 0.09, 21.676]]}}, {"contact_face": "(201)", "contact_strains_percent": [-3.7, -6.8], "area_angstrom2": 73.8, "formula": "C81Bi24Pd17Si91", "electron_barrier_eV": 1.29, "hole_barrier_eV": 1.62, "interface_energy_J_per_m2": 1.34, "rough_electron_barrier_at_the_opposite_face_eV": 1.1, "k_mesh": [4, 4, 1], "largest_force_eV_per_angstrom": 0.054, "relaxation_settled": true, "thickest_mixed_layer_angstrom": 0.0, "contact_atoms": 41, "contact_atoms_over_3.6_angstrom_from_the_semiconductors": 23, "structure_from_the_learned_potential": {"lattice_angstrom": [[-1.538, 7.993, 0.0], [-9.23, 0.0, 0.0], [2.375, 3.467, 39.084]], "species": ["Bi", "Bi", "Bi", "Bi", "Bi", "Bi", "Bi", "Pd", "Pd", "Pd", "Pd", "Pd", "Pd", "Si", "Si", "Si", "Si", "Si", "Si", "Si", "Si", "Si", "C", "C", "C", "C", "C", "C", "C", "C", "C", "Si", "Si", "Si", "Si", "Si", "Si", "Si", "Si", "Si", "C", "C", "C", "C", "C", "C", "C", "C", "C", "Si", "Si", "Si", "Si", "Si", "Si", "Si", "Si", "Si", "C", "C", "C", "C", "C", "C", "C", "C", "C", "Si", "Si", "Si", "Si", "Si", "Si", "Si", "Si", "Si", "C", "C", "C", "C", "C", "C", "C", "C", "C", "Si", "Si", "Si", "Si", "Si", "Si", "Si", "Si", "Si", "C", "C", "C", "C", "C", "C", "C", "C", "C", "Si", "Si", "Si", "Si", "Si", "Si", "Si", "Si", "Si", "C", "C", "C", "C", "C", "C", "C", "C", "C", "Si", "Si", "Si", "Si", "Si", "Si", "Si", "Si", "Si", "C", "C", "C", "C", "C", "C", "C", "C", "C", "Si", "Si", "Si", "Si", "Si", "Si", "Si", "Si", "Si", "C", "C", "C", "C", "C", "C", "C", "C", "C", "Si", "Si", "Si", "Si", "Si", "Si", "Si", "Si", "Si", "C", "C", "C", "C", "C", "C", "C", "C", "C", "Si", "Si", "Si", "Si", "Si", "Si", "Si", "Si", "Si", "Si", "Pd", "Pd", "Pd", "Bi", "Bi", "Bi", "Bi", "Bi", "Pd", "Pd", "Bi", "Bi", "Bi", "Bi", "Pd", "Pd", "Bi", "Bi", "Bi", "Bi", "Pd", "Pd", "Bi", "Bi", "Bi", "Bi", "Pd", "Pd"], "cartesian_positions_angstrom": [[-8.695, 7.133, -17.354], [-5.034, 3.542, -17.0], [-8.938, 3.838, -16.043], [-2.632, 6.73, -15.456], [-6.186, 6.376, -15.619], [-2.436, 2.065, -15.576], [-6.881, 1.454, -15.339], [-9.326, 1.623, -13.74], [-1.361, 4.456, -13.73], [-4.711, 7.949, -13.739], [-9.388, 7.159, -13.681], [-4.614, 2.555, -13.721], [-7.582, 4.755, -13.678], [-3.283, 3.997, -12.369], [-9.005, 3.439, -12.302], [-6.339, 3.279, -12.283], [-1.421, 0.421, -12.252], [-7.572, 6.589, -12.251], [-4.887, 0.724, -12.245], [-7.5, 1.041, -12.21], [-4.355, 6.155, -12.208], [-1.78, 6.258, -12.185], [-3.089, 3.585, -10.475], [-9.214, 3.534, -10.427], [-1.536, 0.853, -10.409], [-6.151, 3.543, -10.407], [-7.69, 6.243, -10.389], [-4.622, 0.902, -10.384], [-7.699, 0.872, -10.346], [-4.623, 6.238, -10.34], [-1.529, 6.195, -10.329], [-3.077, 1.792, -9.838], [-7.685, 4.45, -9.791], [-1.538, 4.42, -9.788], [-9.236, 1.759, -9.767], [-4.622, 4.442, -9.77], [-9.231, 7.098, -9.736], [-6.154, 7.124, -9.736], [-6.157, 1.779, -9.727], [-3.076, 7.093, -9.703], [-3.075, 1.785, -7.919], [-7.693, 4.444, -7.896], [-1.538, 4.427, -7.892], [-9.235, 1.775, -7.88], [-4.616, 4.438, -7.882], [-6.154, 7.111, -7.859], [-9.228, 7.104, -7.857], [-6.155, 1.777, -7.856], [-3.074, 7.107, -7.839], [-1.543, 2.661, -7.246], [-4.61, 2.664, -7.243], [-7.696, 2.669, -7.239], [-9.233, 5.323, -7.242], [-6.154, 5.329, -7.239], [-3.078, 0.012, -7.237], [-3.075, 5.321, -7.236], [-9.226, 0.002, -7.222], [-6.154, -0.0, -7.222], [-7.693, 7.993, -5.338], [-7.694, 2.668, -5.348], [-9.233, 5.326, -5.349], [-4.616, 7.998, -5.346], [-4.613, 2.664, -5.35], [-6.154, 5.328, -5.348], [0.001, 0.002, -5.338], [-1.542, 2.661, -5.351], [-3.077, 5.324, -5.346], [-9.23, 7.104, -4.716], [-9.231, 1.778, -4.717], [-1.539, 4.438, -4.718], [-6.153, 7.106, -4.718], [-6.154, 1.778, -4.719], [-7.693, 4.442, -4.718], [-3.077, 7.105, -4.719], [-3.078, 1.777, -4.716], [-4.616, 4.44, -4.719], [-9.23, 7.105, -2.831], [-9.23, 1.776, -2.831], [-1.538, 4.441, -2.831], [-6.153, 7.105, -2.831], [-6.153, 1.776, -2.831], [-7.692, 4.441, -2.831], [-3.077, 7.105, -2.831], [-3.077, 1.776, -2.831], [-4.615, 4.441, -2.831], [-1.538, 6.217, -2.204], [-1.538, 0.888, -2.204], [-3.077, 3.553, -2.204], [-7.692, 6.217, -2.204], [-7.692, 0.888, -2.204], [-9.23, 3.553, -2.204], [-4.615, 6.217, -2.204], [-4.615, 0.888, -2.204], [-6.153, 3.553, -2.204], [-1.538, 6.217, -0.317], [-1.538, 0.888, -0.317], [-3.077, 3.553, -0.317], [-7.692, 6.217, -0.317], [-7.692, 0.888, -0.317], [-9.23, 3.553, -0.317], [-4.615, 6.217, -0.317], [-4.615, 0.888, -0.317], [-6.153, 3.553, -0.317], [-7.692, 7.993, 0.314], [-7.692, 2.664, 0.314], [-9.23, 5.329, 0.314], [-4.615, 7.993, 0.314], [-4.615, 2.664, 0.314], [-6.153, 5.329, 0.314], [0.0, 0.0, 0.314], [-1.538, 2.664, 0.314], [-3.077, 5.329, 0.314], [-7.692, 7.993, 2.206], [-7.692, 2.664, 2.206], [-9.23, 5.329, 2.206], [-4.615, 7.993, 2.206], [-4.615, 2.664, 2.206], [-6.153, 5.329, 2.206], [0.0, 0.0, 2.206], [-1.538, 2.664, 2.206], [-3.077, 5.329, 2.206], [-1.538, 6.217, 2.831], [-1.538, 0.888, 2.831], [-3.077, 3.553, 2.831], [-7.692, 6.217, 2.831], [-7.692, 0.888, 2.831], [-9.23, 3.553, 2.831], [-4.615, 6.217, 2.831], [-4.615, 0.888, 2.831], [-6.153, 3.553, 2.831], [-1.54, 6.216, 4.723], [-1.535, 0.89, 4.725], [-3.076, 3.553, 4.722], [-7.694, 6.22, 4.724], [-7.69, 0.888, 4.725], [-9.23, 3.552, 4.724], [-4.614, 6.217, 4.722], [-4.614, 0.89, 4.722], [-6.154, 3.555, 4.721], [-9.235, 7.105, 5.352], [-9.226, 1.777, 5.355], [-1.538, 4.44, 5.347], [-6.153, 7.107, 5.343], [-6.153, 1.779, 5.345], [-7.694, 4.442, 5.345], [-3.076, 7.107, 5.346], [-3.074, 1.777, 5.345], [-4.614, 4.44, 5.344], [-7.695, 4.441, 7.235], [-6.151, 1.779, 7.235], [-6.156, 7.108, 7.232], [-3.077, 7.107, 7.239], [-4.614, 4.438, 7.238], [-9.241, 7.106, 7.25], [-1.539, 4.439, 7.242], [-3.07, 1.777, 7.239], [-9.22, 1.78, 7.258], [-6.16, 5.328, 7.845], [-7.696, 7.998, 7.855], [-4.613, 2.655, 7.859], [-9.23, 5.325, 7.867], [-3.076, 5.335, 7.859], [-1.532, 2.666, 7.871], [-4.614, 7.992, 7.861], [-7.675, 2.674, 7.886], [-1.553, 7.998, 7.887], [-7.706, 7.986, 9.744], [-6.158, 5.329, 9.738], [-9.24, 5.322, 9.775], [-7.651, 2.687, 9.79], [-3.086, 5.333, 9.763], [-4.62, 7.993, 9.752], [-4.607, 2.644, 9.768], [-1.526, 2.671, 9.786], [-0.038, 0.016, 9.81], [-4.627, 4.43, 10.304], [-9.25, 7.11, 10.341], [-6.16, 7.101, 10.362], [-1.555, 4.446, 10.396], [-3.061, 1.764, 10.386], [-9.196, 1.814, 10.406], [-6.132, 1.741, 10.47], [-7.686, 4.476, 10.47], [-3.119, 7.096, 10.495], [-6.267, 7.128, 12.717], [-5.837, 1.376, 12.849], [-7.606, 4.968, 12.847], [-3.538, 6.82, 12.84], [-4.933, 4.198, 13.007], [-9.416, 7.192, 13.013], [-8.628, 2.27, 13.071], [-1.708, 4.538, 13.108], [-2.906, 1.419, 13.126], [-5.58, 6.292, 14.829], [-4.937, 2.492, 15.308], [-6.093, 0.026, 15.645], [-7.128, 4.183, 15.824], [-2.37, 2.955, 16.579], [-3.09, 6.954, 16.166], [-3.707, 0.456, 17.035], [-4.556, 4.741, 17.061], [-8.666, 1.415, 17.545], [-9.413, 5.589, 17.841], [-5.568, 2.312, 18.109], [-6.31, 6.328, 18.5], [-0.951, 3.191, 19.075], [-2.05, 7.344, 19.076], [-2.647, 1.056, 19.608], [-3.273, 4.718, 19.592], [-7.886, 3.729, 20.642], [-7.286, 0.047, 20.356], [-9.462, 1.507, 21.305], [-9.909, 5.52, 20.727]]}, "structure_relaxed_in_r2scan": {"lattice_angstrom": [[-1.538, 7.993, 0.0], [-9.23, 0.0, 0.0], [2.402, 3.419, 39.066]], "species": ["Bi", "Bi", "Bi", "Bi", "Bi", "Bi", "Bi", "Pd", "Pd", "Pd", "Pd", "Pd", "Pd", "Si", "Si", "Si", "Si", "Si", "Si", "Si", "Si", "Si", "C", "C", "C", "C", "C", "C", "C", "C", "C", "Si", "Si", "Si", "Si", "Si", "Si", "Si", "Si", "Si", "C", "C", "C", "C", "C", "C", "C", "C", "C", "Si", "Si", "Si", "Si", "Si", "Si", "Si", "Si", "Si", "C", "C", "C", "C", "C", "C", "C", "C", "C", "Si", "Si", "Si", "Si", "Si", "Si", "Si", "Si", "Si", "C", "C", "C", "C", "C", "C", "C", "C", "C", "Si", "Si", "Si", "Si", "Si", "Si", "Si", "Si", "Si", "C", "C", "C", "C", "C", "C", "C", "C", "C", "Si", "Si", "Si", "Si", "Si", "Si", "Si", "Si", "Si", "C", "C", "C", "C", "C", "C", "C", "C", "C", "Si", "Si", "Si", "Si", "Si", "Si", "Si", "Si", "Si", "C", "C", "C", "C", "C", "C", "C", "C", "C", "Si", "Si", "Si", "Si", "Si", "Si", "Si", "Si", "Si", "C", "C", "C", "C", "C", "C", "C", "C", "C", "Si", "Si", "Si", "Si", "Si", "Si", "Si", "Si", "Si", "C", "C", "C", "C", "C", "C", "C", "C", "C", "Si", "Si", "Si", "Si", "Si", "Si", "Si", "Si", "Si", "Si", "Pd", "Pd", "Pd", "Bi", "Bi", "Bi", "Bi", "Bi", "Pd", "Pd", "Bi", "Bi", "Bi", "Bi", "Pd", "Pd", "Bi", "Bi", "Bi", "Bi", "Pd", "Pd", "Bi", "Bi", "Bi", "Bi", "Pd", "Pd"], "cartesian_positions_angstrom": [[-8.814, 7.192, -17.387], [-4.932, 3.591, -16.76], [-8.937, 3.844, -16.023], [-2.667, 6.679, -15.434], [-6.302, 6.416, -15.638], [-2.393, 2.024, -15.588], [-6.924, 1.463, -15.326], [-9.343, 1.59, -13.698], [-1.36, 4.446, -13.734], [-4.791, 7.9, -13.724], [-9.43, 7.147, -13.67], [-4.609, 2.591, -13.754], [-7.571, 4.76, -13.664], [-3.254, 3.971, -12.36], [-9.009, 3.436, -12.301], [-6.336, 3.26, -12.284], [-1.496, 0.44, -12.246], [-7.582, 6.621, -12.27], [-4.903, 0.796, -12.228], [-7.477, 1.032, -12.2], [-4.303, 6.159, -12.199], [-1.779, 6.236, -12.175], [-3.082, 3.585, -10.463], [-9.208, 3.536, -10.428], [-1.541, 0.848, -10.398], [-6.15, 3.537, -10.403], [-7.678, 6.256, -10.399], [-4.625, 0.907, -10.369], [-7.698, 0.874, -10.338], [-4.614, 6.233, -10.335], [-1.52, 6.202, -10.326], [-3.077, 1.794, -9.83], [-7.678, 4.454, -9.8], [-1.53, 4.421, -9.787], [-9.234, 1.76, -9.77], [-4.618, 4.438, -9.77], [-9.22, 7.103, -9.738], [-6.145, 7.128, -9.739], [-6.158, 1.779, -9.715], [-3.071, 7.091, -9.693], [-3.072, 1.784, -7.909], [-7.689, 4.446, -7.897], [-1.534, 4.426, -7.888], [-9.235, 1.774, -7.878], [-4.615, 4.435, -7.878], [-6.151, 7.111, -7.858], [-9.225, 7.101, -7.856], [-6.154, 1.776, -7.846], [-3.071, 7.103, -7.833], [-1.541, 2.659, -7.245], [-4.608, 2.663, -7.24], [-7.696, 2.671, -7.243], [-9.229, 5.323, -7.244], [-6.152, 5.329, -7.242], [-3.076, 0.011, -7.238], [-3.073, 5.317, -7.237], [-9.222, 0.001, -7.226], [-6.152, -0.002, -7.222], [-7.691, 7.993, -5.336], [-7.694, 2.668, -5.349], [-9.23, 5.325, -5.349], [-4.615, 7.999, -5.345], [-4.611, 2.663, -5.347], [-6.152, 5.328, -5.348], [0.004, 0.002, -5.338], [-1.539, 2.662, -5.349], [-3.074, 5.325, -5.345], [-9.228, 7.103, -4.716], [-9.23, 1.778, -4.717], [-1.537, 4.437, -4.718], [-6.152, 7.106, -4.717], [-6.153, 1.778, -4.719], [-7.692, 4.441, -4.718], [-3.076, 7.105, -4.72], [-3.075, 1.777, -4.716], [-4.613, 4.439, -4.719], [-9.23, 7.105, -2.831], [-9.23, 1.776, -2.831], [-1.538, 4.441, -2.831], [-6.153, 7.105, -2.831], [-6.153, 1.776, -2.831], [-7.692, 4.441, -2.831], [-3.077, 7.105, -2.831], [-3.077, 1.776, -2.831], [-4.615, 4.441, -2.831], [-1.538, 6.217, -2.204], [-1.538, 0.888, -2.204], [-3.077, 3.553, -2.204], [-7.692, 6.217, -2.204], [-7.692, 0.888, -2.204], [-9.23, 3.553, -2.204], [-4.615, 6.217, -2.204], [-4.615, 0.888, -2.204], [-6.153, 3.553, -2.204], [-1.538, 6.217, -0.317], [-1.538, 0.888, -0.317], [-3.077, 3.553, -0.317], [-7.692, 6.217, -0.317], [-7.692, 0.888, -0.317], [-9.23, 3.553, -0.317], [-4.615, 6.217, -0.317], [-4.615, 0.888, -0.317], [-6.153, 3.553, -0.317], [-7.692, 7.993, 0.314], [-7.692, 2.664, 0.314], [-9.23, 5.329, 0.314], [-4.615, 7.993, 0.314], [-4.615, 2.664, 0.314], [-6.153, 5.329, 0.314], [0.0, 0.0, 0.314], [-1.538, 2.664, 0.314], [-3.077, 5.329, 0.314], [-7.692, 7.993, 2.206], [-7.692, 2.664, 2.206], [-9.23, 5.329, 2.206], [-4.615, 7.993, 2.206], [-4.615, 2.664, 2.206], [-6.153, 5.329, 2.206], [0.0, 0.0, 2.206], [-1.538, 2.664, 2.206], [-3.077, 5.329, 2.206], [-1.538, 6.217, 2.831], [-1.538, 0.888, 2.831], [-3.077, 3.553, 2.831], [-7.692, 6.217, 2.831], [-7.692, 0.888, 2.831], [-9.23, 3.553, 2.831], [-4.615, 6.217, 2.831], [-4.615, 0.888, 2.831], [-6.153, 3.553, 2.831], [-1.538, 6.218, 4.719], [-1.534, 0.89, 4.721], [-3.075, 3.553, 4.717], [-7.694, 6.219, 4.719], [-7.69, 0.891, 4.72], [-9.23, 3.553, 4.718], [-4.614, 6.219, 4.718], [-4.612, 0.891, 4.717], [-6.153, 3.555, 4.717], [-9.233, 7.108, 5.349], [-9.225, 1.779, 5.353], [-1.538, 4.441, 5.344], [-6.154, 7.108, 5.341], [-6.151, 1.78, 5.346], [-7.693, 4.441, 5.344], [-3.075, 7.107, 5.346], [-3.073, 1.778, 5.346], [-4.613, 4.441, 5.343], [-7.692, 4.442, 7.231], [-6.146, 1.782, 7.232], [-6.153, 7.108, 7.224], [-3.076, 7.109, 7.234], [-4.611, 4.441, 7.232], [-9.238, 7.111, 7.241], [-1.537, 4.444, 7.234], [-3.067, 1.778, 7.236], [-9.218, 1.784, 7.25], [-6.157, 5.331, 7.849], [-7.69, 8.0, 7.853], [-4.607, 2.66, 7.866], [-9.226, 5.329, 7.863], [-3.075, 5.337, 7.86], [-1.529, 2.669, 7.868], [-4.614, 7.992, 7.864], [-7.67, 2.674, 7.891], [-1.552, 8.002, 7.882], [-7.692, 7.993, 9.738], [-6.157, 5.329, 9.736], [-9.232, 5.332, 9.764], [-7.649, 2.685, 9.797], [-3.078, 5.338, 9.762], [-4.618, 7.992, 9.755], [-4.599, 2.654, 9.774], [-1.52, 2.674, 9.776], [-0.031, 0.018, 9.799], [-4.622, 4.441, 10.307], [-9.239, 7.121, 10.313], [-6.156, 7.098, 10.361], [-1.544, 4.452, 10.369], [-3.055, 1.767, 10.381], [-9.195, 1.813, 10.397], [-6.123, 1.748, 10.483], [-7.684, 4.474, 10.475], [-3.112, 7.1, 10.497], [-6.338, 7.078, 12.704], [-5.844, 1.42, 12.878], [-7.64, 4.884, 12.876], [-3.51, 6.82, 12.854], [-4.923, 4.22, 13.017], [-9.357, 7.222, 12.966], [-8.732, 2.173, 13.075], [-1.595, 4.568, 13.081], [-2.931, 1.401, 13.113], [-5.611, 6.301, 14.824], [-4.915, 2.509, 15.333], [-6.117, 0.079, 15.608], [-7.11, 4.126, 15.84], [-2.414, 2.983, 16.616], [-3.084, 6.937, 16.217], [-3.728, 0.396, 17.024], [-4.617, 4.724, 17.086], [-8.653, 1.486, 17.452], [-9.322, 5.562, 17.828], [-5.553, 2.249, 18.17], [-6.304, 6.305, 18.592], [-1.013, 3.196, 19.068], [-2.022, 7.311, 18.933], [-2.587, 0.986, 19.585], [-3.318, 4.73, 19.63], [-7.968, 3.692, 20.65], [-7.384, 0.038, 20.313], [-9.548, 1.473, 21.32], [-10.001, 5.5, 20.707]]}}, {"contact_face": "(110)", "contact_strains_percent": [3.6, -5.9], "area_angstrom2": 73.8, "formula": "C81Bi26Pd17Si90", "electron_barrier_eV": 1.17, "hole_barrier_eV": 1.74, "interface_energy_J_per_m2": 1.55, "rough_electron_barrier_at_the_opposite_face_eV": 1.15, "k_mesh": [4, 4, 1], "largest_force_eV_per_angstrom": 0.097, "relaxation_settled": true, "thickest_mixed_layer_angstrom": 0.0, "contact_atoms": 43, "contact_atoms_over_3.6_angstrom_from_the_semiconductors": 26, "structure_from_the_learned_potential": {"lattice_angstrom": [[-1.538, 7.993, 0.0], [-9.23, 0.0, 0.0], [-0.041, 3.68, 39.552]], "species": ["Bi", "Bi", "Bi", "Bi", "Bi", "Bi", "Pd", "Pd", "Pd", "Pd", "Pd", "Pd", "Si", "Si", "Si", "Si", "Si", "Si", "Si", "Si", "Si", "C", "C", "C", "C", "C", "C", "C", "C", "C", "Si", "Si", "Si", "Si", "Si", "Si", "Si", "Si", "Si", "C", "C", "C", "C", "C", "C", "C", "C", "C", "Si", "Si", "Si", "Si", "Si", "Si", "Si", "Si", "Si", "C", "C", "C", "C", "C", "C", "C", "C", "C", "Si", "Si", "Si", "Si", "Si", "Si", "Si", "Si", "Si", "C", "C", "C", "C", "C", "C", "C", "C", "C", "Si", "Si", "Si", "Si", "Si", "Si", "Si", "Si", "Si", "C", "C", "C", "C", "C", "C", "C", "C", "C", "Si", "Si", "Si", "Si", "Si", "Si", "Si", "Si", "Si", "C", "C", "C", "C", "C", "C", "C", "C", "C", "Si", "Si", "Si", "Si", "Si", "Si", "Si", "Si", "Si", "C", "C", "C", "C", "C", "C", "C", "C", "C", "Si", "Si", "Si", "Si", "Si", "Si", "Si", "Si", "Si", "C", "C", "C", "C", "C", "C", "C", "C", "C", "Si", "Si", "Si", "Si", "Si", "Si", "Si", "Si", "Si", "C", "C", "C", "C", "C", "C", "C", "C", "C", "Si", "Si", "Si", "Si", "Si", "Si", "Si", "Si", "Si", "Pd", "Bi", "Pd", "Pd", "Bi", "Bi", "Bi", "Bi", "Bi", "Pd", "Pd", "Bi", "Bi", "Bi", "Bi", "Pd", "Pd", "Bi", "Bi", "Bi", "Bi", "Pd", "Pd", "Bi", "Bi", "Bi", "Bi", "Pd", "Pd", "Bi", "Bi"], "cartesian_positions_angstrom": [[-5.053, 4.095, -16.838], [-0.274, -0.036, -16.182], [-8.637, 5.443, -15.862], [-5.458, 6.891, -15.484], [-2.642, 2.216, -15.455], [-7.564, 2.504, -15.568], [-9.498, 1.588, -13.712], [-3.115, 7.046, -13.703], [-1.486, 4.233, -13.643], [-4.517, 4.488, -13.699], [-9.014, 7.224, -13.607], [-5.67, 1.901, -13.573], [-1.438, 6.163, -12.347], [-7.594, 1.177, -12.313], [-3.11, 3.186, -12.283], [-6.42, 3.772, -12.284], [-8.914, 3.499, -12.277], [-4.91, 6.383, -12.26], [-7.439, 6.122, -12.232], [-1.93, 0.934, -12.203], [-4.361, 0.672, -12.143], [-1.527, 6.213, -10.454], [-7.676, 0.919, -10.431], [-3.096, 3.518, -10.405], [-9.214, 3.547, -10.403], [-6.165, 3.585, -10.397], [-4.632, 6.221, -10.386], [-7.682, 6.219, -10.36], [-1.556, 0.88, -10.359], [-4.614, 0.87, -10.297], [-1.538, 4.424, -9.814], [-9.222, 7.122, -9.806], [-4.62, 4.441, -9.782], [-3.079, 7.093, -9.785], [-9.231, 1.775, -9.778], [-6.15, 1.8, -9.764], [-7.696, 4.445, -9.724], [-3.082, 1.766, -9.691], [-6.156, 7.094, -9.688], [-1.54, 4.44, -7.911], [-9.235, 7.113, -7.906], [-3.074, 7.095, -7.892], [-4.616, 4.438, -7.886], [-9.23, 1.775, -7.887], [-6.157, 1.784, -7.875], [-7.696, 4.44, -7.854], [-3.075, 1.777, -7.831], [-6.153, 7.097, -7.828], [-3.076, 5.322, -7.249], [-9.237, 5.335, -7.249], [-9.232, -0.001, -7.249], [-6.16, 0.004, -7.235], [-1.532, 2.67, -7.235], [-7.697, 2.661, -7.231], [-4.619, 2.668, -7.225], [-6.152, 5.32, -7.218], [-4.608, 7.987, -7.219], [-7.697, 7.995, -5.346], [-7.695, 2.663, -5.343], [-9.235, 5.333, -5.355], [-4.612, 7.99, -5.337], [-4.619, 2.664, -5.339], [-6.153, 5.324, -5.335], [-0.001, 0.0, -5.355], [-1.536, 2.669, -5.346], [-3.077, 5.327, -5.354], [-9.233, 7.107, -4.719], [-9.231, 1.776, -4.717], [-1.539, 4.443, -4.719], [-6.155, 7.104, -4.716], [-6.156, 1.776, -4.715], [-7.696, 4.441, -4.718], [-3.074, 7.103, -4.718], [-3.075, 1.777, -4.717], [-4.613, 4.44, -4.714], [-9.23, 7.105, -2.831], [-9.23, 1.776, -2.831], [-1.538, 4.441, -2.831], [-6.153, 7.105, -2.831], [-6.153, 1.776, -2.831], [-7.692, 4.441, -2.831], [-3.077, 7.105, -2.831], [-3.077, 1.776, -2.831], [-4.615, 4.441, -2.831], [-1.538, 6.217, -2.204], [-1.538, 0.888, -2.204], [-3.077, 3.553, -2.204], [-7.692, 6.217, -2.204], [-7.692, 0.888, -2.204], [-9.23, 3.553, -2.204], [-4.615, 6.217, -2.204], [-4.615, 0.888, -2.204], [-6.153, 3.553, -2.204], [-1.538, 6.217, -0.317], [-1.538, 0.888, -0.317], [-3.077, 3.553, -0.317], [-7.692, 6.217, -0.317], [-7.692, 0.888, -0.317], [-9.23, 3.553, -0.317], [-4.615, 6.217, -0.317], [-4.615, 0.888, -0.317], [-6.153, 3.553, -0.317], [-7.692, 7.993, 0.314], [-7.692, 2.664, 0.314], [-9.23, 5.329, 0.314], [-4.615, 7.993, 0.314], [-4.615, 2.664, 0.314], [-6.153, 5.329, 0.314], [0.0, 0.0, 0.314], [-1.538, 2.664, 0.314], [-3.077, 5.329, 0.314], [-7.692, 7.993, 2.206], [-7.692, 2.664, 2.206], [-9.23, 5.329, 2.206], [-4.615, 7.993, 2.206], [-4.615, 2.664, 2.206], [-6.153, 5.329, 2.206], [0.0, 0.0, 2.206], [-1.538, 2.664, 2.206], [-3.077, 5.329, 2.206], [-1.538, 6.217, 2.831], [-1.538, 0.888, 2.831], [-3.077, 3.553, 2.831], [-7.692, 6.217, 2.831], [-7.692, 0.888, 2.831], [-9.23, 3.553, 2.831], [-4.615, 6.217, 2.831], [-4.615, 0.888, 2.831], [-6.153, 3.553, 2.831], [-1.536, 6.218, 4.726], [-1.542, 0.888, 4.717], [-3.075, 3.555, 4.727], [-7.69, 6.221, 4.72], [-7.691, 0.886, 4.723], [-9.229, 3.554, 4.719], [-4.62, 6.216, 4.723], [-4.613, 0.89, 4.723], [-6.155, 3.552, 4.724], [-9.224, 7.105, 5.351], [-9.234, 1.776, 5.333], [-1.533, 4.442, 5.35], [-6.156, 7.109, 5.352], [-6.151, 1.773, 5.343], [-7.694, 4.447, 5.341], [-3.081, 7.104, 5.336], [-3.075, 1.777, 5.348], [-4.617, 4.44, 5.348], [-9.237, 1.773, 7.22], [-3.085, 7.101, 7.222], [-7.694, 4.449, 7.234], [-6.152, 1.776, 7.238], [-3.072, 1.776, 7.248], [-4.618, 4.441, 7.249], [-6.158, 7.114, 7.254], [-1.528, 4.443, 7.253], [-9.22, 7.107, 7.255], [-7.698, 2.668, 7.822], [-1.548, 7.984, 7.832], [-3.07, 5.334, 7.855], [-4.616, 2.657, 7.86], [-6.164, 5.339, 7.868], [-1.533, 2.664, 7.867], [-4.612, 7.989, 7.875], [-9.22, 5.333, 7.888], [-6.15, 0.014, 7.9], [-7.719, 2.668, 9.69], [-1.558, 7.968, 9.706], [-3.062, 5.33, 9.756], [-6.168, 5.345, 9.773], [-4.607, 7.988, 9.775], [-4.611, 2.657, 9.777], [-1.528, 2.666, 9.795], [-9.211, 5.335, 9.826], [-6.146, 0.042, 9.843], [-4.615, 4.45, 10.285], [-9.211, 1.744, 10.333], [-9.242, 7.139, 10.387], [-3.064, 1.763, 10.4], [-6.192, 1.859, 10.44], [-1.531, 4.446, 10.416], [-3.076, 7.093, 10.456], [-7.664, 4.407, 10.448], [-6.14, 7.12, 10.485], [-6.919, 2.954, 12.514], [-8.468, 0.507, 12.77], [-3.091, 7.022, 12.841], [-5.811, 7.183, 12.835], [-4.616, 4.588, 12.941], [-2.728, 1.601, 13.144], [-1.56, 4.662, 13.133], [-7.854, 5.506, 13.288], [-5.658, 1.285, 14.346], [-6.184, 4.066, 15.154], [-0.781, 0.326, 15.236], [-4.812, 6.812, 15.668], [-8.787, 2.875, 15.67], [-9.326, 7.448, 16.702], [-3.779, 3.616, 16.72], [-2.684, 6.159, 17.265], [-6.518, 1.981, 17.074], [-1.567, 0.986, 17.851], [-6.88, 4.89, 17.74], [-4.688, 0.438, 18.577], [-0.839, 4.54, 18.665], [-5.02, 3.266, 19.198], [-10.449, 7.387, 19.336], [-7.77, 2.009, 19.576], [-3.932, 5.862, 19.82], [-8.164, 6.515, 20.784], [-2.854, 2.835, 20.984], [-1.596, 5.395, 21.404], [-5.587, 1.182, 21.215], [-1.984, 8.208, 21.963], [-6.14, 3.96, 21.728]]}, "structure_relaxed_in_r2scan": {"lattice_angstrom": [[-1.538, 7.993, 0.0], [-9.23, 0.0, 0.0], [-0.076, 3.639, 39.561]], "species": ["Bi", "Bi", "Bi", "Bi", "Bi", "Bi", "Pd", "Pd", "Pd", "Pd", "Pd", "Pd", "Si", "Si", "Si", "Si", "Si", "Si", "Si", "Si", "Si", "C", "C", "C", "C", "C", "C", "C", "C", "C", "Si", "Si", "Si", "Si", "Si", "Si", "Si", "Si", "Si", "C", "C", "C", "C", "C", "C", "C", "C", "C", "Si", "Si", "Si", "Si", "Si", "Si", "Si", "Si", "Si", "C", "C", "C", "C", "C", "C", "C", "C", "C", "Si", "Si", "Si", "Si", "Si", "Si", "Si", "Si", "Si", "C", "C", "C", "C", "C", "C", "C", "C", "C", "Si", "Si", "Si", "Si", "Si", "Si", "Si", "Si", "Si", "C", "C", "C", "C", "C", "C", "C", "C", "C", "Si", "Si", "Si", "Si", "Si", "Si", "Si", "Si", "Si", "C", "C", "C", "C", "C", "C", "C", "C", "C", "Si", "Si", "Si", "Si", "Si", "Si", "Si", "Si", "Si", "C", "C", "C", "C", "C", "C", "C", "C", "C", "Si", "Si", "Si", "Si", "Si", "Si", "Si", "Si", "Si", "C", "C", "C", "C", "C", "C", "C", "C", "C", "Si", "Si", "Si", "Si", "Si", "Si", "Si", "Si", "Si", "C", "C", "C", "C", "C", "C", "C", "C", "C", "Si", "Si", "Si", "Si", "Si", "Si", "Si", "Si", "Si", "Pd", "Bi", "Pd", "Pd", "Bi", "Bi", "Bi", "Bi", "Bi", "Pd", "Pd", "Bi", "Bi", "Bi", "Bi", "Pd", "Pd", "Bi", "Bi", "Bi", "Bi", "Pd", "Pd", "Bi", "Bi", "Bi", "Bi", "Pd", "Pd", "Bi", "Bi"], "cartesian_positions_angstrom": [[-5.053, 4.092, -16.839], [-0.309, -0.049, -16.178], [-8.58, 5.533, -15.963], [-5.39, 6.893, -15.567], [-2.632, 2.264, -15.494], [-7.576, 2.483, -15.545], [-9.544, 1.586, -13.726], [-3.086, 6.997, -13.699], [-1.497, 4.208, -13.611], [-4.54, 4.51, -13.666], [-9.034, 7.228, -13.601], [-5.656, 1.943, -13.538], [-1.418, 6.136, -12.331], [-7.597, 1.195, -12.32], [-3.157, 3.181, -12.29], [-6.455, 3.778, -12.274], [-8.926, 3.47, -12.267], [-4.902, 6.414, -12.256], [-7.445, 6.152, -12.236], [-1.923, 0.878, -12.196], [-4.347, 0.706, -12.135], [-1.523, 6.211, -10.449], [-7.674, 0.917, -10.43], [-3.101, 3.516, -10.409], [-9.212, 3.542, -10.387], [-6.172, 3.586, -10.389], [-4.633, 6.224, -10.38], [-7.676, 6.22, -10.352], [-1.551, 0.88, -10.352], [-4.609, 0.871, -10.288], [-1.539, 4.421, -9.822], [-9.217, 7.121, -9.812], [-4.626, 4.441, -9.791], [-3.075, 7.092, -9.788], [-9.224, 1.773, -9.778], [-6.151, 1.799, -9.769], [-7.696, 4.447, -9.72], [-3.077, 1.765, -9.693], [-6.154, 7.095, -9.687], [-1.541, 4.435, -7.909], [-9.234, 7.112, -7.902], [-3.073, 7.093, -7.887], [-4.618, 4.438, -7.884], [-9.227, 1.77, -7.88], [-6.157, 1.782, -7.873], [-7.696, 4.44, -7.846], [-3.075, 1.775, -7.83], [-6.153, 7.097, -7.824], [-3.076, 5.32, -7.256], [-9.239, 5.334, -7.256], [-9.231, -0.005, -7.252], [-6.16, 0.003, -7.24], [-1.531, 2.666, -7.243], [-7.695, 2.66, -7.235], [-4.62, 2.668, -7.233], [-6.152, 5.32, -7.224], [-4.607, 7.985, -7.226], [-7.697, 7.994, -5.344], [-7.695, 2.662, -5.341], [-9.235, 5.333, -5.354], [-4.61, 7.99, -5.337], [-4.618, 2.664, -5.34], [-6.152, 5.323, -5.335], [-0.003, -0.0, -5.351], [-1.534, 2.668, -5.347], [-3.076, 5.325, -5.353], [-9.234, 7.106, -4.722], [-9.232, 1.775, -4.72], [-1.539, 4.442, -4.722], [-6.154, 7.104, -4.72], [-6.156, 1.776, -4.718], [-7.696, 4.44, -4.722], [-3.074, 7.101, -4.721], [-3.074, 1.777, -4.722], [-4.613, 4.439, -4.717], [-9.23, 7.105, -2.831], [-9.23, 1.776, -2.831], [-1.538, 4.441, -2.831], [-6.153, 7.105, -2.831], [-6.153, 1.776, -2.831], [-7.692, 4.441, -2.831], [-3.077, 7.105, -2.831], [-3.077, 1.776, -2.831], [-4.615, 4.441, -2.831], [-1.538, 6.217, -2.204], [-1.538, 0.888, -2.204], [-3.077, 3.553, -2.204], [-7.692, 6.217, -2.204], [-7.692, 0.888, -2.204], [-9.23, 3.553, -2.204], [-4.615, 6.217, -2.204], [-4.615, 0.888, -2.204], [-6.153, 3.553, -2.204], [-1.538, 6.217, -0.317], [-1.538, 0.888, -0.317], [-3.077, 3.553, -0.317], [-7.692, 6.217, -0.317], [-7.692, 0.888, -0.317], [-9.23, 3.553, -0.317], [-4.615, 6.217, -0.317], [-4.615, 0.888, -0.317], [-6.153, 3.553, -0.317], [-7.692, 7.993, 0.314], [-7.692, 2.664, 0.314], [-9.23, 5.329, 0.314], [-4.615, 7.993, 0.314], [-4.615, 2.664, 0.314], [-6.153, 5.329, 0.314], [0.0, 0.0, 0.314], [-1.538, 2.664, 0.314], [-3.077, 5.329, 0.314], [-7.692, 7.993, 2.206], [-7.692, 2.664, 2.206], [-9.23, 5.329, 2.206], [-4.615, 7.993, 2.206], [-4.615, 2.664, 2.206], [-6.153, 5.329, 2.206], [0.0, 0.0, 2.206], [-1.538, 2.664, 2.206], [-3.077, 5.329, 2.206], [-1.538, 6.217, 2.831], [-1.538, 0.888, 2.831], [-3.077, 3.553, 2.831], [-7.692, 6.217, 2.831], [-7.692, 0.888, 2.831], [-9.23, 3.553, 2.831], [-4.615, 6.217, 2.831], [-4.615, 0.888, 2.831], [-6.153, 3.553, 2.831], [-1.536, 6.222, 4.723], [-1.541, 0.888, 4.712], [-3.074, 3.559, 4.723], [-7.688, 6.221, 4.717], [-7.69, 0.888, 4.72], [-9.229, 3.557, 4.717], [-4.62, 6.218, 4.717], [-4.612, 0.892, 4.718], [-6.152, 3.554, 4.72], [-9.222, 7.106, 5.356], [-9.234, 1.778, 5.337], [-1.532, 4.446, 5.356], [-6.154, 7.112, 5.354], [-6.15, 1.777, 5.348], [-7.691, 4.448, 5.347], [-3.082, 7.105, 5.341], [-3.073, 1.781, 5.349], [-4.616, 4.444, 5.352], [-9.237, 1.775, 7.214], [-3.084, 7.103, 7.218], [-7.692, 4.452, 7.232], [-6.149, 1.782, 7.233], [-3.069, 1.78, 7.238], [-4.615, 4.445, 7.243], [-6.157, 7.119, 7.246], [-1.525, 4.449, 7.252], [-9.216, 7.11, 7.253], [-7.698, 2.67, 7.827], [-1.547, 7.986, 7.837], [-3.07, 5.337, 7.868], [-4.609, 2.662, 7.87], [-6.16, 5.343, 7.874], [-1.53, 2.669, 7.873], [-4.611, 7.995, 7.878], [-9.217, 5.338, 7.901], [-6.146, 0.023, 7.906], [-7.716, 2.669, 9.69], [-1.56, 7.977, 9.701], [-3.061, 5.333, 9.761], [-6.162, 5.346, 9.764], [-4.606, 7.994, 9.768], [-4.602, 2.667, 9.773], [-1.523, 2.67, 9.797], [-9.202, 5.346, 9.844], [-6.138, 0.051, 9.84], [-4.613, 4.455, 10.307], [-9.208, 1.745, 10.338], [-9.237, 7.164, 10.385], [-3.064, 1.765, 10.397], [-6.181, 1.867, 10.45], [-1.531, 4.452, 10.421], [-3.079, 7.098, 10.462], [-7.652, 4.405, 10.449], [-6.136, 7.118, 10.478], [-6.942, 2.999, 12.499], [-8.523, 0.502, 12.743], [-3.121, 7.011, 12.852], [-5.82, 7.162, 12.82], [-4.611, 4.55, 12.965], [-2.759, 1.617, 13.14], [-1.545, 4.661, 13.15], [-7.862, 5.521, 13.323], [-5.701, 1.235, 14.241], [-6.221, 4.058, 15.153], [-0.767, 0.321, 15.261], [-4.772, 6.811, 15.635], [-8.778, 2.849, 15.69], [-9.345, 7.5, 16.78], [-3.813, 3.615, 16.742], [-2.616, 6.087, 17.181], [-6.451, 1.953, 17.006], [-1.627, 1.019, 17.86], [-6.909, 4.918, 17.726], [-4.682, 0.324, 18.547], [-0.754, 4.438, 18.633], [-5.086, 3.222, 19.179], [-10.502, 7.344, 19.321], [-7.751, 1.941, 19.469], [-3.888, 5.812, 19.713], [-8.226, 6.586, 20.829], [-2.88, 2.813, 20.897], [-1.595, 5.346, 21.368], [-5.583, 1.242, 21.193], [-2.018, 8.134, 21.984], [-6.093, 4.088, 21.767]]}}, {"contact_face": "(110)", "contact_strains_percent": [4.6, -6.8], "area_angstrom2": 73.8, "formula": "C81Bi26Pd16Si90", "electron_barrier_eV": 1.26, "hole_barrier_eV": 1.65, "interface_energy_J_per_m2": 1.59, "rough_electron_barrier_at_the_opposite_face_eV": 1.04, "k_mesh": [6, 2, 1], "largest_force_eV_per_angstrom": 0.064, "relaxation_settled": true, "thickest_mixed_layer_angstrom": 0.0, "contact_atoms": 42, "contact_atoms_over_3.6_angstrom_from_the_semiconductors": 25, "structure_from_the_learned_potential": {"lattice_angstrom": [[0.0, 5.329, 0.0], [-13.845, -2.664, 0.0], [-7.306, -2.292, 39.504]], "species": ["Bi", "Bi", "Pd", "Bi", "Bi", "Bi", "Bi", "Pd", "Pd", "Pd", "Pd", "Si", "Si", "Si", "Si", "Si", "Si", "Si", "Si", "Si", "C", "C", "C", "C", "C", "C", "C", "C", "C", "Si", "Si", "Si", "Si", "Si", "Si", "Si", "Si", "Si", "C", "C", "C", "C", "C", "C", "C", "C", "C", "Si", "Si", "Si", "Si", "Si", "Si", "Si", "Si", "Si", "C", "C", "C", "C", "C", "C", "C", "C", "C", "Si", "Si", "Si", "Si", "Si", "Si", "Si", "Si", "Si", "C", "C", "C", "C", "C", "C", "C", "C", "C", "Si", "Si", "Si", "Si", "Si", "Si", "Si", "Si", "Si", "C", "C", "C", "C", "C", "C", "C", "C", "C", "Si", "Si", "Si", "Si", "Si", "Si", "Si", "Si", "Si", "C", "C", "C", "C", "C", "C", "C", "C", "C", "Si", "Si", "Si", "Si", "Si", "Si", "Si", "Si", "Si", "C", "C", "C", "C", "C", "C", "C", "C", "C", "Si", "Si", "Si", "Si", "Si", "Si", "Si", "Si", "Si", "C", "C", "C", "C", "C", "C", "C", "C", "C", "Si", "Si", "Si", "Si", "Si", "Si", "Si", "Si", "Si", "C", "C", "C", "C", "C", "C", "C", "C", "C", "Si", "Si", "Si", "Si", "Si", "Si", "Si", "Si", "Si", "Pd", "Pd", "Bi", "Pd", "Bi", "Bi", "Bi", "Bi", "Bi", "Pd", "Pd", "Bi", "Bi", "Bi", "Bi", "Pd", "Pd", "Bi", "Bi", "Bi", "Bi", "Pd", "Pd", "Bi", "Bi", "Bi", "Bi", "Pd", "Pd", "Bi", "Bi"], "cartesian_positions_angstrom": [[-5.486, 0.25, -16.645], [-12.627, -0.874, -16.586], [-1.244, 3.083, -15.925], [-2.002, 0.372, -15.665], [-8.575, -0.685, -15.364], [-5.274, 2.781, -14.487], [-12.41, 1.923, -14.255], [-6.198, 0.184, -13.766], [-9.445, 1.896, -13.736], [-13.851, -0.814, -13.704], [-2.796, 2.058, -13.553], [-4.284, 0.579, -12.346], [-0.464, 3.696, -12.288], [-12.055, -1.396, -12.294], [-7.968, 0.639, -12.278], [-6.667, 3.702, -12.243], [-1.468, 0.59, -12.235], [-10.522, 0.446, -12.232], [-3.025, 3.872, -12.155], [-9.088, -1.673, -12.16], [-4.59, 0.887, -10.465], [-12.28, -1.756, -10.434], [-0.042, 3.561, -10.423], [-6.173, 3.584, -10.414], [-7.717, 0.884, -10.404], [-10.745, 0.857, -10.388], [-1.521, 0.876, -10.371], [-3.082, 3.568, -10.312], [-9.234, 3.524, -10.292], [-6.148, 1.777, -9.846], [-12.309, 1.773, -9.843], [-13.836, -0.882, -9.789], [-3.071, 1.775, -9.776], [-4.631, -0.872, -9.76], [-9.234, 1.758, -9.723], [-7.706, -0.884, -9.707], [-10.762, -0.903, -9.704], [-1.544, 4.446, -9.692], [-6.15, 1.776, -7.926], [-12.308, 1.778, -7.923], [-13.84, -0.883, -7.894], [-3.076, 1.772, -7.885], [-4.626, -0.88, -7.877], [-9.23, 1.762, -7.85], [-7.69, -0.885, -7.841], [-1.535, 4.442, -7.835], [-10.773, -0.894, -7.841], [-4.619, 2.664, -7.254], [-13.834, -2.659, -7.242], [-7.684, 2.657, -7.238], [-12.311, 0.008, -7.242], [-6.152, 0.01, -7.234], [-1.538, 2.658, -7.233], [-10.775, 2.653, -7.232], [-3.083, 0.002, -7.228], [-9.233, -0.007, -7.208], [-12.311, 0.006, -5.349], [-9.232, -0.003, -5.33], [-10.773, 2.66, -5.343], [-6.154, 0.006, -5.345], [-7.688, 2.661, -5.347], [-3.08, 0.0, -5.342], [-4.618, 2.665, -5.356], [0.005, 0.002, -5.35], [-1.539, 2.66, -5.345], [0.001, 1.777, -4.717], [-10.773, -0.89, -4.716], [-12.308, 1.777, -4.714], [-7.689, -0.89, -4.716], [-9.23, 1.776, -4.716], [-4.617, 4.441, -4.719], [-6.152, 1.778, -4.716], [-1.537, 4.441, -4.721], [-3.079, 1.776, -4.718], [0.0, 1.776, -2.831], [-10.768, -0.888, -2.831], [-12.307, 1.776, -2.831], [-7.692, -0.888, -2.831], [-9.23, 1.776, -2.831], [-4.615, 4.441, -2.831], [-6.153, 1.776, -2.831], [-1.538, 4.441, -2.831], [-3.077, 1.776, -2.831], [-1.538, 0.888, -2.204], [-12.307, -1.776, -2.204], [0.0, 3.553, -2.204], [-9.23, -1.776, -2.204], [-10.768, 0.888, -2.204], [-6.153, 3.553, -2.204], [-7.692, 0.888, -2.204], [-3.077, 3.553, -2.204], [-4.615, 0.888, -2.204], [-1.538, 0.888, -0.317], [-12.307, -1.776, -0.317], [0.0, 3.553, -0.317], [-9.23, -1.776, -0.317], [-10.768, 0.888, -0.317], [-6.153, 3.553, -0.317], [-7.692, 0.888, -0.317], [-3.077, 3.553, -0.317], [-4.615, 0.888, -0.317], [-12.307, 0.0, 0.314], [-9.23, 0.0, 0.314], [-10.768, 2.664, 0.314], [-6.153, 0.0, 0.314], [-7.692, 2.664, 0.314], [-3.077, 0.0, 0.314], [-4.615, 2.664, 0.314], [0.0, 0.0, 0.314], [-1.538, 2.664, 0.314], [-12.307, 0.0, 2.206], [-9.23, 0.0, 2.206], [-10.768, 2.664, 2.206], [-6.153, 0.0, 2.206], [-7.692, 2.664, 2.206], [-3.077, 0.0, 2.206], [-4.615, 2.664, 2.206], [0.0, 0.0, 2.206], [-1.538, 2.664, 2.206], [-1.538, 0.888, 2.831], [-12.307, -1.776, 2.831], [0.0, 3.553, 2.831], [-9.23, -1.776, 2.831], [-10.768, 0.888, 2.831], [-6.153, 3.553, 2.831], [-7.692, 0.888, 2.831], [-3.077, 3.553, 2.831], [-4.615, 0.888, 2.831], [-1.539, 0.889, 4.724], [-12.308, -1.774, 4.72], [-0.001, 3.554, 4.722], [-9.228, -1.776, 4.721], [-10.768, 0.889, 4.719], [-6.152, 3.552, 4.725], [-7.69, 0.888, 4.724], [-3.077, 3.552, 4.725], [-4.615, 0.888, 4.726], [-0.0, 1.778, 5.347], [-10.769, -0.888, 5.34], [-12.307, 1.778, 5.341], [-7.69, -0.889, 5.346], [-9.23, 1.776, 5.344], [-4.614, 4.441, 5.35], [-6.152, 1.776, 5.349], [-1.539, 4.442, 5.348], [-3.077, 1.776, 5.351], [-10.769, -0.887, 7.227], [-12.31, 1.78, 7.229], [-7.689, -0.89, 7.241], [-4.615, 4.441, 7.246], [-13.841, -0.883, 7.241], [-9.234, 1.776, 7.238], [-1.54, 4.444, 7.243], [-3.078, 1.777, 7.25], [-6.152, 1.774, 7.248], [-7.695, 2.663, 7.854], [-9.234, -0.007, 7.853], [-10.779, 2.67, 7.857], [-13.842, 2.666, 7.861], [-4.614, 2.671, 7.876], [-1.536, 2.669, 7.863], [-12.297, 0.009, 7.862], [-6.15, -0.006, 7.875], [-3.08, -0.002, 7.879], [-9.234, -0.012, 9.75], [-10.784, 2.67, 9.752], [-12.29, 0.013, 9.756], [-13.842, 2.669, 9.762], [-7.699, 2.66, 9.771], [-4.619, 2.673, 9.785], [-1.536, 2.675, 9.772], [-6.15, -0.011, 9.783], [-3.083, -0.002, 9.782], [-9.255, 1.763, 10.323], [-6.157, 1.769, 10.354], [-3.073, 1.778, 10.386], [-13.825, -0.878, 10.349], [-1.534, 4.456, 10.395], [-7.7, -0.887, 10.391], [-12.313, 1.782, 10.454], [-10.767, -0.893, 10.444], [-4.61, 4.444, 10.51], [-12.347, 1.83, 12.84], [-10.732, -0.925, 12.815], [-9.634, 1.758, 13.013], [-4.611, -0.886, 12.891], [-6.133, 1.738, 13.113], [-13.464, -0.787, 13.026], [-3.126, 1.829, 13.09], [-1.47, 4.506, 13.112], [-7.788, -0.911, 13.096], [-10.987, 0.513, 15.231], [-5.866, 1.668, 16.047], [-11.902, 3.13, 15.699], [-4.957, 4.338, 15.745], [-8.745, 1.682, 16.619], [-2.234, 3.226, 16.905], [-9.774, -1.12, 17.199], [-3.265, 0.44, 17.478], [-12.097, 0.493, 17.854], [-5.321, 1.944, 18.643], [-14.446, -2.167, 18.549], [-7.36, -0.71, 18.554], [-2.642, 2.262, 19.524], [-9.599, 0.854, 19.28], [-3.671, 4.793, 20.178], [-10.682, 3.354, 19.712], [-7.508, 1.801, 21.087], [-14.26, 0.62, 20.832], [-8.472, -0.942, 21.229], [-1.389, 0.547, 21.451], [-10.826, 0.61, 21.889], [-3.425, 2.138, 22.667]]}, "structure_relaxed_in_r2scan": {"lattice_angstrom": [[0.0, 5.329, 0.0], [-13.845, -2.664, 0.0], [-7.271, -2.257, 39.542]], "species": ["Bi", "Bi", "Pd", "Bi", "Bi", "Bi", "Bi", "Pd", "Pd", "Pd", "Pd", "Si", "Si", "Si", "Si", "Si", "Si", "Si", "Si", "Si", "C", "C", "C", "C", "C", "C", "C", "C", "C", "Si", "Si", "Si", "Si", "Si", "Si", "Si", "Si", "Si", "C", "C", "C", "C", "C", "C", "C", "C", "C", "Si", "Si", "Si", "Si", "Si", "Si", "Si", "Si", "Si", "C", "C", "C", "C", "C", "C", "C", "C", "C", "Si", "Si", "Si", "Si", "Si", "Si", "Si", "Si", "Si", "C", "C", "C", "C", "C", "C", "C", "C", "C", "Si", "Si", "Si", "Si", "Si", "Si", "Si", "Si", "Si", "C", "C", "C", "C", "C", "C", "C", "C", "C", "Si", "Si", "Si", "Si", "Si", "Si", "Si", "Si", "Si", "C", "C", "C", "C", "C", "C", "C", "C", "C", "Si", "Si", "Si", "Si", "Si", "Si", "Si", "Si", "Si", "C", "C", "C", "C", "C", "C", "C", "C", "C", "Si", "Si", "Si", "Si", "Si", "Si", "Si", "Si", "Si", "C", "C", "C", "C", "C", "C", "C", "C", "C", "Si", "Si", "Si", "Si", "Si", "Si", "Si", "Si", "Si", "C", "C", "C", "C", "C", "C", "C", "C", "C", "Si", "Si", "Si", "Si", "Si", "Si", "Si", "Si", "Si", "Pd", "Pd", "Bi", "Pd", "Bi", "Bi", "Bi", "Bi", "Bi", "Pd", "Pd", "Bi", "Bi", "Bi", "Bi", "Pd", "Pd", "Bi", "Bi", "Bi", "Bi", "Pd", "Pd", "Bi", "Bi", "Bi", "Bi", "Pd", "Pd", "Bi", "Bi"], "cartesian_positions_angstrom": [[-5.482, 0.236, -16.69], [-12.619, -0.844, -16.546], [-1.255, 3.044, -15.993], [-1.962, 0.343, -15.676], [-8.523, -0.747, -15.406], [-5.315, 2.783, -14.473], [-12.38, 1.952, -14.213], [-6.223, 0.215, -13.77], [-9.389, 1.885, -13.725], [-13.849, -0.771, -13.688], [-2.801, 2.074, -13.572], [-4.289, 0.575, -12.352], [-0.483, 3.711, -12.274], [-12.047, -1.411, -12.287], [-7.979, 0.605, -12.261], [-6.654, 3.726, -12.254], [-1.446, 0.624, -12.231], [-10.503, 0.427, -12.237], [-3.025, 3.869, -12.158], [-9.087, -1.68, -12.161], [-4.588, 0.891, -10.461], [-12.284, -1.754, -10.421], [-0.05, 3.562, -10.415], [-6.178, 3.585, -10.411], [-7.722, 0.877, -10.395], [-10.744, 0.853, -10.389], [-1.525, 0.882, -10.362], [-3.087, 3.57, -10.31], [-9.234, 3.52, -10.284], [-6.152, 1.776, -9.852], [-12.31, 1.773, -9.851], [-13.84, -0.88, -9.786], [-3.072, 1.78, -9.777], [-4.633, -0.867, -9.764], [-9.236, 1.756, -9.724], [-7.706, -0.889, -9.702], [-10.763, -0.904, -9.702], [-1.546, 4.45, -9.692], [-6.152, 1.777, -7.922], [-12.306, 1.775, -7.92], [-13.841, -0.884, -7.886], [-3.077, 1.774, -7.879], [-4.629, -0.88, -7.873], [-9.233, 1.761, -7.845], [-7.693, -0.886, -7.835], [-1.538, 4.445, -7.833], [-10.772, -0.891, -7.835], [-4.62, 2.665, -7.259], [-13.834, -2.66, -7.248], [-7.687, 2.655, -7.242], [-12.313, 0.008, -7.244], [-6.154, 0.012, -7.239], [-1.539, 2.659, -7.239], [-10.775, 2.654, -7.237], [-3.086, 0.004, -7.234], [-9.233, -0.005, -7.21], [-12.31, 0.006, -5.347], [-9.232, -0.005, -5.328], [-10.772, 2.66, -5.343], [-6.153, 0.007, -5.344], [-7.688, 2.661, -5.346], [-3.079, 0.001, -5.342], [-4.617, 2.666, -5.356], [0.007, 0.003, -5.35], [-1.539, 2.66, -5.346], [0.0, 1.777, -4.72], [-10.773, -0.89, -4.718], [-12.307, 1.777, -4.716], [-7.689, -0.89, -4.718], [-9.229, 1.774, -4.717], [-4.617, 4.442, -4.721], [-6.151, 1.779, -4.718], [-1.536, 4.441, -4.723], [-3.08, 1.777, -4.721], [0.0, 1.776, -2.831], [-10.768, -0.888, -2.831], [-12.307, 1.776, -2.831], [-7.692, -0.888, -2.831], [-9.23, 1.776, -2.831], [-4.615, 4.441, -2.831], [-6.153, 1.776, -2.831], [-1.538, 4.441, -2.831], [-3.077, 1.776, -2.831], [-1.538, 0.888, -2.204], [-12.307, -1.776, -2.204], [0.0, 3.553, -2.204], [-9.23, -1.776, -2.204], [-10.768, 0.888, -2.204], [-6.153, 3.553, -2.204], [-7.692, 0.888, -2.204], [-3.077, 3.553, -2.204], [-4.615, 0.888, -2.204], [-1.538, 0.888, -0.317], [-12.307, -1.776, -0.317], [0.0, 3.553, -0.317], [-9.23, -1.776, -0.317], [-10.768, 0.888, -0.317], [-6.153, 3.553, -0.317], [-7.692, 0.888, -0.317], [-3.077, 3.553, -0.317], [-4.615, 0.888, -0.317], [-12.307, 0.0, 0.314], [-9.23, 0.0, 0.314], [-10.768, 2.664, 0.314], [-6.153, 0.0, 0.314], [-7.692, 2.664, 0.314], [-3.077, 0.0, 0.314], [-4.615, 2.664, 0.314], [0.0, 0.0, 0.314], [-1.538, 2.664, 0.314], [-12.307, 0.0, 2.206], [-9.23, 0.0, 2.206], [-10.768, 2.664, 2.206], [-6.153, 0.0, 2.206], [-7.692, 2.664, 2.206], [-3.077, 0.0, 2.206], [-4.615, 2.664, 2.206], [0.0, 0.0, 2.206], [-1.538, 2.664, 2.206], [-1.538, 0.888, 2.831], [-12.307, -1.776, 2.831], [0.0, 3.553, 2.831], [-9.23, -1.776, 2.831], [-10.768, 0.888, 2.831], [-6.153, 3.553, 2.831], [-7.692, 0.888, 2.831], [-3.077, 3.553, 2.831], [-4.615, 0.888, 2.831], [-1.539, 0.889, 4.72], [-12.307, -1.775, 4.714], [-0.001, 3.553, 4.716], [-9.229, -1.776, 4.715], [-10.769, 0.889, 4.714], [-6.151, 3.551, 4.719], [-7.69, 0.888, 4.719], [-3.077, 3.552, 4.72], [-4.614, 0.887, 4.721], [0.0, 1.778, 5.348], [-10.769, -0.888, 5.341], [-12.308, 1.778, 5.343], [-7.689, -0.89, 5.346], [-9.231, 1.776, 5.344], [-4.613, 4.439, 5.352], [-6.152, 1.775, 5.351], [-1.539, 4.441, 5.349], [-3.077, 1.776, 5.353], [-10.768, -0.888, 7.221], [-12.308, 1.779, 7.224], [-7.686, -0.892, 7.233], [-4.613, 4.44, 7.242], [-13.841, -0.885, 7.236], [-9.232, 1.775, 7.231], [-1.539, 4.443, 7.237], [-3.077, 1.777, 7.245], [-6.151, 1.773, 7.244], [-7.694, 2.661, 7.859], [-9.232, -0.008, 7.854], [-10.777, 2.669, 7.86], [-13.841, 2.665, 7.866], [-4.614, 2.669, 7.882], [-1.535, 2.667, 7.867], [-12.296, 0.008, 7.867], [-6.148, -0.007, 7.878], [-3.078, -0.002, 7.882], [-9.234, -0.017, 9.742], [-10.784, 2.669, 9.747], [-12.288, 0.012, 9.756], [-13.839, 2.666, 9.761], [-7.701, 2.658, 9.771], [-4.617, 2.669, 9.788], [-1.534, 2.672, 9.773], [-6.151, -0.013, 9.781], [-3.08, -0.004, 9.778], [-9.262, 1.758, 10.319], [-6.157, 1.766, 10.347], [-3.073, 1.773, 10.387], [-13.821, -0.881, 10.348], [-1.533, 4.455, 10.384], [-7.702, -0.888, 10.382], [-12.308, 1.78, 10.452], [-10.766, -0.895, 10.446], [-4.611, 4.443, 10.51], [-12.356, 1.839, 12.855], [-10.743, -0.936, 12.835], [-9.661, 1.74, 12.982], [-4.614, -0.891, 12.912], [-6.137, 1.729, 13.105], [-13.455, -0.786, 13.016], [-3.133, 1.814, 13.103], [-1.473, 4.496, 13.109], [-7.809, -0.915, 13.096], [-11.025, 0.554, 15.242], [-5.871, 1.658, 16.002], [-11.935, 3.167, 15.717], [-4.934, 4.337, 15.76], [-8.774, 1.69, 16.608], [-2.166, 3.254, 16.915], [-9.778, -1.102, 17.173], [-3.196, 0.443, 17.464], [-12.119, 0.508, 17.855], [-5.288, 1.951, 18.58], [-14.373, -2.181, 18.591], [-7.363, -0.69, 18.596], [-2.617, 2.261, 19.499], [-9.631, 0.859, 19.26], [-3.621, 4.794, 20.145], [-10.664, 3.389, 19.703], [-7.566, 1.808, 21.028], [-14.279, 0.632, 20.869], [-8.47, -0.922, 21.246], [-1.38, 0.606, 21.46], [-10.844, 0.626, 21.916], [-3.573, 1.961, 22.73]]}}], "notes_on_the_results": {"notes": ["the search could add or remove atoms at the chemical potentials given, as if from a reservoir, and the interface energy includes what that gained; had the two crystals been their only source, with pure elements left over, the same cells would give 1.90 J/m², or less if those elements reacted in turn"]}, "run_times": ["structure search with the learned potential PET-MAD, 4 runs (176 to 214 atoms): 869 to 1,226 s each on 16 vCPUs (AMD EPYC).", "r²SCAN relaxation in our DFT code, 4 runs (176 to 214 atoms): 205 to 480 s each on 16 vCPUs (Intel Xeon).", "r²SCAN single point in our DFT code (176 atoms): 589 s on 16 vCPUs (Intel Xeon).", "r²SCAN single point in our DFT code, 3 runs (213 to 214 atoms): 259 to 617 s each on 16 vCPUs (AMD EPYC, Intel Xeon)."]}